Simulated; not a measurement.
{"formula": "LiZrNiGa", "space_group": "F-43m", "property": "Bader charges", "method": {"name": "r²SCAN, with Bader's analysis of the density", "program": "our DFT code", "known_error": "In our tests on over 100 crystals, our DFT code's and VASP's mean charges of an element differed by 0.01 e in the median, and by about 0.3 e at most, in perchlorates, where our DFT code's match a calculation with all the electrons."}, "notes": ["A Bader charge is not an oxidation state: in a salt it's usually smaller, and in an alloy it also counts how the atoms share the space.", "Our own script averages the atoms' charges, and gives any maximum of the density on a bond between two like atoms of a non-metal or metalloid to those atoms.", "The remaining notes are on the crystal's structure and ground state.", "In an intermetallic compound, boride, carbide or silicide of a transition metal, the gap in r²SCAN can be too wide as well as too narrow."], "values": {"mean_charges_e": {"Li": 0.82, "Zr": 1.33, "Ni": -1.35, "Ga": -0.79}, "mean_basin_volumes_Å3": {"Li": 3.0, "Zr": 15.2, "Ni": 18.2, "Ga": 19.6}}, "structure": {"cell": {"a": 6.077}, "sites": [["Li", "4a", 0, 0, 0], ["Zr", "4c", 0.25, 0.25, 0.25], ["Ni", "4b", 0.5, 0.5, 0.5], ["Ga", "4d", 0.75, 0.75, 0.75]], "relaxed_in": "r²SCAN", "starting_structure": "a calculated one from the Alexandria database"}, "ground_state": {"method": "r²SCAN", "program": "our DFT code", "energy_above_hull_meV_per_atom": 0, "magnetic_order": "none"}, "run_times": {"this_property": ["Our DFT code, r²SCAN single point with Bader charges (4 atoms, 9×9×9 k-mesh): 8 s on 4 vCPUs (Intel Xeon)."]}}